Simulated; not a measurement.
{"formula": "Ca4Au3As", "space_group": "I4/mmm", "property": "electric field gradients and quadrupole couplings", "method": {"name": "r²SCAN", "program": "dft", "known_error": "These runs use's own PAW data, which differ from the ground state's."}, "notes": ["The gradients are for atoms at rest. Vzz is the tensor's principal value of largest size. A coupling is the size of eQVzz/h, for the isotope's tabulated quadrupole moment Q (Stone, IAEA, INDC(NDS)-0833, 2021). A site's number counts its element's sites in the structure's order.", "Spin–orbit coupling is left out, which can move the gradients at and beside Au. In our tests it moved some heavy elements' by next to nothing, and Bi's in Bi₂Se₃ by over half."], "caution": "Some of these results are doubtful; see the notes after them.", "values": {"sites": {"Ca": {"Vzz_1e21_V_per_m2": -0.35, "asymmetry": 0.95, "isotope": "43Ca", "quadrupole_coupling_size_MHz": 0.346, "highest_NQR_line_MHz": 0.067}, "Au1": {"Vzz_1e21_V_per_m2": -10.2, "asymmetry": 0.0, "Vzz_axis": "along c (towards a neighbouring Au)", "isotope": "197Au", "quadrupole_coupling_size_MHz": 135, "highest_NQR_line_MHz": 67.4}, "Au2": {"Vzz_1e21_V_per_m2": 10.7, "asymmetry": 0.0, "Vzz_axis": "along c", "isotope": "197Au", "quadrupole_coupling_size_MHz": 141, "highest_NQR_line_MHz": 70.5}, "As": {"Vzz_1e21_V_per_m2": 2.34, "asymmetry": 0.0, "isotope": "75As", "quadrupole_coupling_size_MHz": 17.6, "highest_NQR_line_MHz": 8.81}}}, "structure": {"cell": {"a": 5.118, "c": 14.335}, "sites": [["Ca", "8g", 0, 0.5, 0.1242], ["Au", "2a", 0, 0, 0], ["Au", "4e", 0, 0, 0.2434], ["As", "2b", 0, 0, 0.5]], "relaxed_in": "r²SCAN", "starting_structure": "a calculated one from the Alexandria database"}, "ground_state": {"method": "r²SCAN", "program": "dft", "energy_above_hull_meV_per_atom": 60, "magnetic_order": "none"}, "notes_on_the_results": {"notes": ["By Löwdin's projections in the DFT code, Au1's d orbitals hold 9.74 electrons, and dxy + dx²−y² − (dxz + dyz)/2 − dz² is +0.01, with z along the axis of Vzz; Au2's d orbitals hold 9.70 electrons, and dxy + dx²−y² − (dxz + dyz)/2 − dz² is −0.01, with z along the axis of Vzz. These counts move charge from anions to cations, so they compare only between sites with like neighbours, and to about 0.03 electron. A positive imbalance makes Vzz more positive, but uneven p orbitals, which aren't counted, often outweigh it.", "The gradient at Au1 and Au2 is less sure than the known error says. Those of linear gold(I) were 11 to 38% too small, and those of square-planar gold(III) up to 1.9 mm/s off, most of all where the measured one is near zero.", "At Ca and As, a coarser mesh of k-points may change the gradient by up to a quarter, or by 0.04 × 10²¹ V/m² where it is small.", "Where the asymmetry is near 1, Vzz's sign and axis say little."]}, "run_times": {"this_property": ["r²SCAN single point with electric field gradients (8 atoms, 2,048 k-points): 81 s on 4 vCPUs (Intel Xeon).", "r²SCAN single point with electric field gradients on a coarser k-mesh as a check (8 atoms, 972 k-points): 46 s on 4 vCPUs (Intel Xeon).", "r²SCAN single point (8 atoms, 512 k-points): 21 s on 4 vCPUs (AMD EPYC).", "Together these used 9.9 vCPU-minutes."]}}